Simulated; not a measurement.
{"formula": "Hf2NiZn", "space_group": "P4/mmm", "property": "orbital make-up of the electronic states", "method": {"name": "r²SCAN, with Löwdin's projections of the states", "program": "our DFT code", "known_error": "In our tests on 61 crystals, our DFT code and VASP agreed within 0.05 eV on a centre and 1 point on a share nine times in ten, but another choice of orbitals often changes a share by 10 to 60% of itself, and typically moves a centre by 0.1 eV, or by 0.3 for an early metal's d and 0.7 for a metal's p."}, "notes": ["Our DFT code projects the states on free atoms' orbitals, made orthogonal by Löwdin's method, and our own script averages over energy, so counts and shares are approximate.", "A shell's centre is the mean energy of the middle 80% of its filled states, over all its element's atoms, and its marks are the means around their 10% and 90% points. Its count includes its share of the bonds, so a formally empty shell has one too.", "In our tests against measurement (in arXiv:1505.05245 and arXiv:2007.11150), r²SCAN put the d states of Zn and Cd 1.6 to 3.2 eV too high.", "Energies are from the Fermi level, and states are counted down to −12 eV, or −17 for Hf 5d and Zn 3d. A shell may have gaps between its marks, so its centre is a mean and needn't be a level. Weight in a distant band can pull a mark far out, and the centre too.", "Densities of states are of both spins, and are converged to about 5%, except beside narrow peaks and in dips. Those at the Fermi level are averaged over about 0.1 eV, so beside a steep edge they take in its tail.", "The rest of the states lies in shells that aren't named, such as most elements' outer s, or in no orbital, as between the atoms. Most metals' empty p shells aren't projected on, so their neighbours' counts and shares take in part of that weight.", "These states are calculated without spin–orbit coupling, which would split Hf 5d."], "caution": "The crystal's structure or ground state is in some doubt; see the notes after the results.", "structure": {"cell": {"a": 3.228, "c": 6.432}, "sites": [["Hf", "2g", 0, 0, 0.2387], ["Ni", "1c", 0.5, 0.5, 0], ["Zn", "1d", 0.5, 0.5, 0.5]], "relaxed_in": "r²SCAN", "starting_structure": "a calculated one from the Alexandria database"}, "values": {"filled_shells": {"Hf 5d": {"electrons_per_atom": 3.4, "centre_eV": -2.31, "lower_mark_eV": -5.1, "upper_mark_eV": -0.3}, "Ni 3d": {"electrons_per_atom": 8.8, "centre_eV": -2.39, "lower_mark_eV": -3.4, "upper_mark_eV": -1.1}, "Zn 3d": {"electrons_per_atom": 9.9, "centre_eV": -7.5, "lower_mark_eV": -7.7, "upper_mark_eV": -7.3}}, "states_at_the_fermi_level_per_eV_per_atom": 0.68, "mean_states_per_eV_per_atom_in_ranges_from_the_fermi_level": {"−1.5 to 0 eV": 0.74, "−0.3 to 0 eV": 0.84, "0 to 0.3 eV": 0.58, "0 to 1.5 eV": 0.71}, "shares_at_the_fermi_level_percent": {"Hf 5d": 61, "Ni 3d": 23, "the rest": 16}, "states_at_the_fermi_level_per_eV_per_atom_of_its_element": {"Hf 5d": 0.83, "Ni 3d": 0.62, "Zn 3d": 0.011}}, "ground_state": {"method": "r²SCAN", "program": "our DFT code", "energy_above_hull_meV_per_atom": 90, "magnetic_order": "antiferromagnetic"}, "notes_on_the_results": {"notes": ["Within 1.5 eV of the Fermi level the density of states, per eV and atom and averaged over about 0.1 eV, is highest (0.89) at −0.25 eV. Within 1.5 eV of the Fermi level it is lowest (0.54) at +0.15 eV.", "The remaining notes are on the crystal's structure and ground state.", "DFT often gives a metal weak moments that the real one lacks, so this one's may not be real."]}, "run_times": {"this_property": ["Our DFT code, r²SCAN single point with density of states (8 atoms, 363 k-points, 2,000-point k-mesh for the density of states, spin-polarised): 23 s on 16 vCPUs (AMD EPYC)."]}}